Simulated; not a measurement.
{"compound": "Hf(C13H14)(OMe)(Me)", "formula": "C15H20HfO", "g_per_mol": 394.8, "ligands_with_charges_guessed_from_their_bond_lengths": {"C13H14": "CC(C)(c1ccc[cH-]1)c1ccc[cH-]1, bound by 10 C in the start", "OMe": "C[O-], bound by 1 O in the start", "Me": "[CH3-], bound by 1 C in the start"}, "crystal": "This packing is hypothetical. The start is the measured structure of Zr(C13H14)(OMe)(Me) (at 100 K, Black et al., 2008, doi:10.1039/b807205a; COD 7202225), with its Zr replaced by Hf. A real crystal of the compound, if there is one, may pack or join in another way, which would probably make it less volatile. As it's used here, it's in P2_1/c and is made of molecules, with 4 C15H20HfO in a primitive cell.", "method": "Plane-wave PAW DFT in VASP 6.6.1, at 520 eV, without spin–orbit coupling. rev-vdW-DF2 relaxed the crystal, with its cell and in its starting symmetry unless a mode at Γ proved clearly unstable, and the free molecule. r²SCAN-D4, r²SCAN+rVV10 and, in all but the dearest crystals, PBE0-D4 are single points on those structures. The compound is taken to stay this crystal and to evaporate whole: melting, other crystal forms, the loss of a ligand and decomposition weren't calculated, so a value doesn't show that it can be sublimed. Each molecule is in a cube that keeps it over 9 Å from its images, with a dipole correction. The crystal's k-mesh is 2×2×1 for its energies, in a primitive cell of 7.5×12.4×14.2 Å, and repeats over at least 10.5 Å for its relaxation. PBE0's exact exchange is cut off at 7 Å in both phases. No larger or smaller molecule was tried in the vapour. Every method shares rev-vdW-DF2's harmonic vibrations. The crystal has no thermal expansion or disorder, which overstates the entropy of sublimation and the pressure. The gas is ideal, with one conformer and any mirror image. Above its melting point the real pressure is the liquid's, which is lower. The vibrations come from finite differences, of 0.007 Å in the gas and 0.015 Å in the crystal, in a cell of 296 atoms at one k-point, with Phonopy and no dipole–dipole correction. Imaginary modes count as real, and none as under 8 cm⁻¹. By our own approximation, each group that can turn has a weak further spring, so that its entropy tends to a free rotor's and doesn't grow without limit.", "known_errors": ["In a check against measurements, rev-vdW-DF2 met our marks for enthalpies and temperatures, but missed our mark for changes between like compounds. They're mostly halides, carbonyls, cyclopentadienyls and β-diketonates, with no amide or alkoxide. Some vibrations, single points and gases' shapes were redone after its first scores.", "On 69 measured crystals the enthalpy's mean error was 13% in rev-vdW-DF2, 13% in r²SCAN-D4, 19% in r²SCAN+rVV10 and 11% in PBE0-D4, with biases of +8%, +3%, +17% and +3%. Part of that is the measurements', as two of one compound differ by 13% on average, in the 39 that have several. In rev-vdW-DF2 the change between 92 like pairs was off by 14 kJ/mol (81% of its mean size), with the right sign in 40 of the 53 changes of 10 kJ/mol or more.", "On 29, the kelvins at which a measured pressure is reached were off by 8%, 12%, 8% and 12%, in that order of methods, and the pressures by a mean 1.0, 1.6, 1.0 and 1.7 powers of ten. For the 16 metal-organics, hypothetical packings included, log10 of the calculated pressure over the measured one averaged +1.2, +1.9, +0.1 and +2.4, and 9 M(acac)3's entropies of sublimation were 12 to 20% too high, which r²SCAN+rVV10's high enthalpies offset.", "Hypothetical packings were off by 24% in 25 enthalpies and 15% in 6 temperatures, in rev-vdW-DF2. The worst temperature, ZrBr4's, was off by -44%.", "A second DFT program, our DFT code, repeated 44 early crystals' static energies on the same structures. It differed by a mean 1.5% in r²SCAN+rVV10, but was always lower in rev-vdW-DF2: by 4 to 7% for compounds with carbon, and by up to 18% for halides.", "In small crystals, 680 eV (six tested) or finer grids (five) moved the static energies by 0.6% at most. Another 3 Å on the least vacuum and the mesh's least repeat (eleven) moved them by up to 0.3%, or 2% in SbI3. A larger cell for the vibrations moved six crystals' entropies by up to 1.6%, and their lowest optical modes by up to 7%, but in 39 whose first cell had forces of over 0.04 eV/Å it moved the entropy by up to 6%, and in 17 of those a low mode by 10 to 58%. ", "For a random 30 early molecules of over 35 atoms, a longer search of the gas's shapes, from another seed, gained at most 0.6 kJ/mol (0.3% of the static energy). "], "spin": {"net_unpaired_electrons": "0", "about": "No other spin of the crystal's own molecule was calculated."}, "sublimation": [{"change": "Hf(C13H14)(OMe)(Me), crystal → Hf(C13H14)(OMe)(Me), gas", "static_energy_kJ_per_mol": {"rev-vdW-DF2": 112.3, "r²SCAN-D4": 97.9, "r²SCAN+rVV10": 117.3, "PBE0-D4": 93.8, "range": "23.5 kJ/mol, 22% of their mean size"}, "enthalpy_at_298_K_kJ_per_mol": {"rev-vdW-DF2": 107.9, "r²SCAN-D4": 93.5, "r²SCAN+rVV10": 112.9, "PBE0-D4": 89.4, "range": "23.5 kJ/mol, 23% of their mean size"}, "entropy_at_298_K_and_1_bar_J_per_mol_K": 225, "zero_point_change_kJ_per_mol": -3.3}], "vapour_pressure_over_the_crystal": {"°C": [25, 75, 125, 175], "log10_Pa": {"r²SCAN-D4": [0.4, 2.7, 4.5, 5.8], "r²SCAN+rVV10": [-3.0, -0.2, 1.9, 3.5], "PBE0-D4": [1.1, 3.3, 5.0, 6.3]}, "K_at_which_it_is_133_Pa_(1_Torr)": {"rev-vdW-DF2": 386, "r²SCAN-D4": 334, "r²SCAN+rVV10": 404, "PBE0-D4": 319, "range": "85 K, 24% of their mean size"}}, "parts_of_the_first_static_energy_kJ_per_mol": {"parting_the_rigid_molecules_in_rev-vdW-DF2": 116.3, "their_relaxing_in_the_gas_in_rev-vdW-DF2": -4.0, "the_D4_term_of_r²SCAN-D4": 60.4, "the_D4_term_of_PBE0-D4": 98.6}, "in_rev-vdW-DF2": {"mean_bonds_Å": {"relaxed_crystal": {"Hf–O": 1.929, "Hf–C": 2.49}, "gas": {"Hf–O": 1.919, "Hf–C": 2.496}}, "crystal": {"density_g_per_cm3": 1.976, "short_contacts_between_molecules_Å": {"H···H": 2.05, "C···H": 2.7, "O···H": 2.51}, "lowest_optical_modes_at_Γ_cm-1": "19 19 24 26 33 35 36 39 40 43 44 46", "space_group": "P2_1/c", "hall_symbol": "-P 2ybc", "cell_Å_and_degrees": [7.538, 14.209, 14.32, 90.0, 120.063, 90.0], "fractional_sites": "Hf 0.8121 0.2911 0.4556; O 0.6454 0.3888 0.3572; C 0.5095 0.4654 0.3252; C 0.5296 0.1207 0.5838; C 0.8875 0.0609 0.6657; C 0.7354 0.1338 0.5881; C 0.1103 0.3201 0.4590; C 0.8132 0.1472 0.3480; C 0.6079 0.1778 0.3014; C 0.0248 0.3633 0.6450; C 0.8222 0.3966 0.6014; C 0.8784 0.1165 0.4553; C 0.5466 0.1681 0.3802; C 0.0216 0.2636 0.6562; C 0.6922 0.3177 0.5834; C 0.7133 0.1283 0.4757; C 0.8162 0.2347 0.6199; H 0.3594 0.4433 0.3142; H 0.4841 0.4947 0.2480; H 0.5703 0.5223 0.3862; H 0.4097 0.1675 0.5247; H 0.4757 0.0476 0.5618; H 0.5486 0.1352 0.6640; H 0.9088 0.0708 0.7471; H 0.0385 0.0653 0.6716; H 0.8278 0.9893 0.6381; H 0.2380 0.2800 0.5236; H 0.1034 0.3034 0.3819; H 0.1476 0.3957 0.4764; H 0.9044 0.1462 0.3084; H 0.5145 0.2060 0.2203; H 0.1601 0.4059 0.6667; H 0.7727 0.4696 0.5823; H 0.0316 0.0910 0.5126; H 0.3979 0.1884 0.3693; H 0.1543 0.2172 0.6852; H 0.5260 0.3206 0.5467"}, "gas": {"Hf(C13H14)(OMe)(Me)": {"search": "The learned potential OrbMol-v2 relaxed 16 shaken starts, with any groups turned, and no other isomer tried. DFT relaxed the shape that it has in the crystal's start, and the potential's lowest. They ended within 0.3 kJ/mol.", "ligand_atoms_at_bonding_distance": "Hf has 11 C and 1 O", "dipole_D": 1.7, "symmetry_within_0.3_Å": {"symmetry_number": 1}, "lowest_modes_cm-1": "20i 28 62 75 140 144 171 190 197 199 201 211", "structure_Å": "Hf -0.004 -0.427 0.399; O -1.358 -1.489 1.248; C -2.517 -2.116 1.710; C -0.795 2.573 -2.493; C 1.678 2.503 -2.162; C 0.343 1.887 -1.729; C 1.803 -1.315 1.423; C 0.547 1.498 2.015; C -0.850 1.512 1.831; C 0.929 -1.832 -1.544; C -0.470 -1.797 -1.705; C 1.161 1.782 0.760; C -1.107 1.774 0.455; C 1.423 -0.502 -1.680; C -0.853 -0.441 -1.912; C 0.144 1.977 -0.212; C 0.328 0.368 -1.931; H -3.199 -1.386 2.185; H -2.263 -2.887 2.458; H -3.059 -2.607 0.880; H -1.782 2.172 -2.224; H -0.800 3.652 -2.275; H -0.661 2.434 -3.577; H 1.825 2.364 -3.244; H 2.536 2.049 -1.646; H 1.686 3.581 -1.942; H 1.849 -2.400 1.222; H 2.775 -0.885 1.126; H 1.710 -1.188 2.517; H 1.072 1.304 2.947; H -1.601 1.315 2.592; H 1.532 -2.715 -1.348; H -1.147 -2.646 -1.642; H 2.234 1.805 0.581; H -2.093 1.825 -0.003; H 2.465 -0.208 -1.571; H -1.873 -0.088 -2.048"}}}, "run_times": ["r²SCAN single point on a molecule, to choose its spin, in VASP (37 atoms): 64 s on 16 vCPUs (AMD EPYC).", "rev-vdW-DF2 relaxation of a crystal and its cell in VASP (148 atoms): 1,177 s on 16 vCPUs (AMD EPYC).", "rev-vdW-DF2 force constants of a crystal by finite differences in VASP, 13 runs (296 atoms): 1,747 to 3,202 s each on 32 vCPUs (AMD EPYC, Intel Xeon).", "phonons and free energies from the force constants, in Phonopy (148 atoms): 7 s on 4 vCPUs (Intel Xeon).", "single points on a crystal, up to r²SCAN+rVV10, in VASP (148 atoms): 518 s on 16 vCPUs (AMD EPYC).", "single points on a crystal, up to PBE0, in VASP (148 atoms): 3,167 s on 16 vCPUs (AMD EPYC).", "rev-vdW-DF2 single point on a molecule in its crystal's shape, in VASP (37 atoms): 134 s on 16 vCPUs (Intel Xeon).", "a search of a molecule's shapes, with the learned potential OrbMol-v2 (37 atoms): 101 s on 8 vCPUs (Intel Xeon).", "rev-vdW-DF2 relaxation of a molecule in VASP, 2 runs (37 atoms): 928 to 1,423 s each on 16 vCPUs (AMD EPYC).", "rev-vdW-DF2 force constants of a molecule by finite differences in VASP, 3 runs (37 atoms): 2,030 to 2,711 s each on 16 vCPUs (AMD EPYC, Intel Xeon).", "single points on a molecule, up to r²SCAN+rVV10, in VASP (37 atoms): 1,022 s on 16 vCPUs (Intel Xeon).", "single points on a molecule, up to PBE0, in VASP (37 atoms): 267 s on 16 vCPUs (AMD EPYC)."]}